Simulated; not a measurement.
{"formula": "AlN", "space_group": "Fm-3m", "property": "point defect", "of": {"defect": "O on N's site"}, "method": {"name": "r²SCAN supercell at one k-point, searched from several starting structures in PBEsol, relaxed in VASP, given its energies by single points in our DFT code, corrected for its size, and set against HSE06's band edges", "program": "VASP 6.6.1 for the supercells' structures, with our DFT code for their energies, our DFT code for the band edges and the permittivity, and pydefect 0.10.1 for the correction", "known_error": "Twenty donors' levels were 0.15 eV from measured ones on average, but the seven deeper than 0.1 eV were 0.4 off and the worst 1.4; formation energies were 0.5 eV off for Schottky and Frenkel pairs, nearly all in halides, and a like calculation of neutral oxygen vacancies was 0.8 eV off. All those tests but the oxygen vacancies' had VASP's energies for the supercells, and not our DFT code's. The cells weren't relaxed again in our DFT code, which would usually change the energies only slightly."}, "notes": ["Charges from +1 to −1 were calculated, in a supercell of 78 atoms whose images lie 9.5 Å apart. There, at one mean-value k-point, away from Γ, VASP relaxed ten defect structures with PBEsol, and then, with r²SCAN, the best at each charge that the defect held. A relaxation stops, often at its first step in the second functional, once it is predicted to gain under 4 meV more in the first or 8 meV in the second, and that gain is counted. One that runs out of steps may have up to 50 meV left. The size correction (after Kumagai and Oba) uses a static permittivity of 17.9.", "Aligned by the mean electrostatic potential, HSE06's valence-band top lies 0.67 eV below r²SCAN's, and its conduction-band bottom 0.14 eV below r²SCAN's, whose gap is 5.53 eV with the supercell's settings. Unless it is said below, a deep level stays put while those edges move, so its depth changes by that edge's shift.", "The remaining notes are on the crystal's structure and ground state.", "A real form can lie above another if it is made at high pressure or temperature. DFT can also misrank two forms, as r²SCAN puts rutile above anatase, and hcp Co above bcc.", "The gap in r²SCAN is typically 20 to 30% too narrow, by our tests."], "caution": "Some of these results are doubtful; see the notes after them.", "values": {"host_band_gap_eV": 6.06, "stable_charges": null, "transition_levels": [{"charges": "+1/0", "above_valence_band_eV": null, "below_conduction_band_eV": null}, {"charges": "0/-1", "above_valence_band_eV": null, "below_conduction_band_eV": null}], "formation_energy_with_fermi_level_at_valence_band_top_eV": {"+1": -2.03, "0": null, "-1": 9.49}, "formation_energy_with_fermi_level_in_mid_gap_eV": 1.0, "growth_for_these_energies": {"favours_the_defect": "most", "chemical_potentials_from_elements_at_0_K_eV": {"O": -5.51, "N": -2.92}, "in_equilibrium_with": ["elemental Al", "solid Al₂O₃ from the Materials Project"]}, "unpaired_electrons": {"+1": 0, "0": 1, "-1": 0}}, "structure": {"cell": {"a": 4.038}, "sites": [["Al", "4a", 0, 0, 0], ["N", "4b", 0.5, 0.5, 0.5]], "relaxed_in": "r²SCAN", "starting_structure": "a calculated one from the Materials Project"}, "ground_state": {"method": "r²SCAN", "program": "our DFT code", "energy_above_hull_meV_per_atom": 169, "magnetic_order": "none"}, "notes_on_the_results": {"notes": ["The formation energies and levels are from single points in our DFT code with r²SCAN, at the same k-point, on the structures that VASP relaxed: the perfect cell's and the defect's at charges of +1, 0 and −1, and also as the trapped electron distorts it. The elements' energies are our DFT code's too, as the chemical potentials are. The structures, the spins, the orbitals that decide which states count and the relaxation that follows a capture are VASP's. So are r²SCAN's own gap and band edges above.", "The charges' crossing (+1/−1) lies 5.76 eV above the valence-band top.", "At a charge of +1, it has 6 Al at 2.08 Å, where N had 6 Al at 2.02 Å. At a charge of −1, it has 3 Al at 1.77 Å, where N had 6 Al at 2.02 Å (of which 3 Al are now 2.50 Å away), and lies 0.7 Å off the site. At a charge of 0 the defect has the localised electron. 25% of its orbital is on one O, with 29% in all on three Al and 26% in all on three N nearby. The O's 6 bonds to Al, of 2.08 Å, change by between −0.24 and +0.29 Å. The O moves 0.45 Å relative to those neighbours.", "The following capture's numbers are only for information, and aren't settled, since the energy of one of its two charges isn't. At a charge of 0 the defect can capture a hole from the valence-band top, which frees 5.61 eV. The atoms then move, by 2.2 amu^½ Å in mass-weighted distance, and give 2.26 eV to phonons, so the emission peaks at 3.35 eV. Of that relaxation, 0.35 eV is the correction for the cell's size, mostly for the ions' polarisation beyond it. The motion and its forces are only those within the cell. By the forces that set off that motion, the phonons' mean energy is 71 meV, and so the Huang–Rhys factor is 32. That makes the band 0.94 eV wide at half its height in the cold, and 1.01 eV at 300 K. The two states' parabolas cross 1.2 eV up, which is the classical barrier to capture without light. Any error in HSE06's gap passes into these energies.", "At a charge of 0 the electron is loosely trapped. In our tests such ones came out up to 1.1 eV deeper than in HSE06, so that charge's energy and levels aren't settled.", "These numbers aren't settled, and are only for information. The charges that came out stable are +1, 0 and −1. With the Fermi level at the valence-band top, the formation energy came out at 3.58 eV at a charge of 0. A localised carrier's energy is from an orbital of the distorted cell without it, and moves with its band edge from r²SCAN to HSE06. Counted from the valence-band top, the runs put the level (+1/0) at 5.61 eV and the level (0/−1) at 5.91 eV.", "N₂ and O₂ are taken as no richer than at 1000 K and 1 bar, and all else is at 0 K. With the Fermi level less than 2.03 eV above the valence-band top its energy is below zero, so it would form until it had pushed the Fermi level back.", "Only the nearest neighbours are listed, so longer bonds may be left out. HSE06 often makes so wide a gap too narrow, by a few tenths of an eV or, in the widest, by over 2 eV, so levels may lie further from one edge or both than is given, and one just inside the true gap may be missed. The edges' error also passes into the formation energies of charged states, and of those with a shallow or localised carrier.", "The remaining notes are on the crystal's structure and ground state.", "The crystal lies 169 meV per atom above another structure of this formula, a measured one (COD 9008860) in space group P6_3mc."]}, "run_times": {"this_property": ["Our DFT code, r²SCAN single point, 6 runs: from 4 s (2 atoms, 8×8×8 k-mesh) to 27 s (78 atoms, 1 k-point, spin-polarised) on 4 vCPUs (Intel Xeon), summing to 93 s.", "Our DFT code, HSE06 single point with band energies (2 atoms, 7×7×7 k-mesh, bands at 1 k-point): 4 s on 16 vCPUs (AMD EPYC).", "Our DFT code, r²SCAN single point with band energies, 2 runs (2 atoms, 10×10×10 k-mesh): 2 s (bands at 4 k-points) and 3 s (bands at 49 k-points) on 4 vCPUs.", "Our DFT code, r²SCAN DFPT Γ-point phonons, permittivity and Born charges with their ground state (2 atoms, 8×8×8 k-mesh, further k-points of its own for the field's response): 5 s on 4 vCPUs (AMD EPYC).", "pydefect, finite-size charge corrections, 13 runs: 2 to 3 s each on 4 vCPUs, summing to 30 s.", "Its runs, timed or not, include those on the perfect crystal, and any on an element, but not those behind its hull of competing phases."]}}